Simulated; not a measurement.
{"step": "C–H → bare C + H in a nearby bond", "site": "a dangling bond on C, backed by three Si", "place": "0.8 Å into the 4H-SiC from interface 2, the C face, (000-1), of 4H-SiC under SiO₂", "stack": "SiO₂ on the polar faces of 4H-SiC", "series": ["H that leaves one passivated site, to end in a nearby bond (at H185, a dangling bond on C, backed by three Si) in a stack of SiO₂ on the polar faces of 4H-SiC, by the charge", "the step X–H → bare X + H in a nearby bond (X is the site's own atom), at the dangling bonds in a stack of SiO₂ on the polar faces of 4H-SiC"], "model": "The clean cell has 282 atoms and is 11.1 × 11.1 Å in the plane. It repeats 15 Å of 4H-SiC and 11 Å of amorphous SiO₂, with no vacuum. In the plane the 4H-SiC has r²SCAN's lattice constant (a = 3.078 Å). The film is one small, fully bonded network of about 2.2 g/cm³, which stands in for the glass. Interface 1 has 11 Si–O bonds to the film, with one C adatom on three Si. Interface 2 has eight C–Si and three C–O bonds to the film. The cell is one of 48 networks that were annealed by switching bonds under a model of springs, with eight H atoms on chosen sorts of site. The learned potential PET-MAD relaxed the lowest, and r²SCAN chose among eight for a low energy, a clean gap, a small field in the channel and a usual density. The cell was aged until 47 anneals and pushes with PET-MAD proposed nothing that r²SCAN put 0.01 eV lower. r²SCAN then relaxed its atoms and its period. A real interface has many local structures, and this is only one.", "method": "Plane-wave PAW DFT in our DFT code, with waves that fade out about a cutoff of 510 eV and end at 561, the one k-point (¼, ¼, ¼) and 0.01 eV of Gaussian smearing. A model of springs sketched routes for this step, with its possible partners and the sides from which they meet. A learned potential followed those, and proposed 4 routes. The meta-GGA r²SCAN took a single point at each one's top, and relaxed the ends of each, with all atoms free in a fixed lattice. It ran a climbing-image nudged elastic band of five inner images on 3 of them, and the one with about the lowest top is given, with a preference for the named bonds and for low ends. The screened hybrid HSE06 then relaxed that route's ends and band again. The values in the double range-separated hybrid HISS are single points on HSE06's structures. The values in the GGA RPBE are single points on r²SCAN's structures. The periodic images of each stage's fitted dipole are removed by this study's own model of layered dielectrics. Every functional's start, top and end were solved with a search for lower electronic states. This is one step at one site of one model, and another mechanism can be lower. The energies have no vibrations, tunnelling or temperature.", "known_errors": "Against 10 measured activation energies of H₂'s reaction with dangling bonds and of the H's loss, with zero-point terms, HSE06 was 0.35 eV off on average (16% of their size). That missed our marks, but beat predicting no change between like cases. The others' mean misses were: HISS 0.36 eV (17%), r²SCAN 0.39 eV (18%). At the Si and Ge of a channel, its barriers counted from H₂ in the gas were on average 0.33 eV too low (21%), and its energies to free an H atom 0.48 eV too high (18%). Some of the measured barriers count from H₂ dissolved in the oxide, which could move that first error by 0.1 eV (6%) either way. Those are all in Si, SiGe, SiC or SiO₂, and no other material's, passivant's or step's energy was checked. In 162 cases drawn at random, a wider search from another seed found a top over 0.1 eV lower in r²SCAN for 11, by up to 1.05 eV (65% of its barrier). In 124 cases, VASP's r²SCAN barrier on the same structures differed by 0.01 eV on average (0.9%).", "conventions": "The reaction energy is the end's less the start's. Each is this route's own local minimum, with the reactants or the products side by side, and their lowest form can lie well under it. Atoms keep their numbers in the clean stack, but for added ones and the site's own H, which follow those, and z runs across the layers. Each near atom is given in one periodic image, so a bond may cross the cell's edge. An IAO charge is an atom's charge in our DFT code's intrinsic atomic orbitals.", "bonds_in_HSE06": {"broken": ["C4–H283", "C15–Si30"], "formed": ["C15–H283", "Si30–H283"]}, "barrier_eV": {"HSE06": 3.64, "HISS": 3.9, "r²SCAN": 3.57, "RPBE": 3.42}, "reverse_barrier_eV": {"HSE06": 0.16, "HISS": 0.27, "r²SCAN": 0.13, "RPBE": 0.06}, "reaction_energy_eV": {"HSE06": 3.48, "HISS": 3.63, "r²SCAN": 3.43, "RPBE": 3.36}, "agreement_of_the_functionals": {"spread_of_the_barrier": "0.48 eV, or 13% of HSE06's barrier", "all_give_the_reaction_energy_one_sign": true}, "paths": {"HSE06": {"distance_along_it_angstrom": [0.0, 0.48, 0.94, 1.42, 1.9, 2.2, 2.45], "uncorrected_energy_eV": [0.0, 0.22, 0.92, 2.38, 3.64, 3.5, 3.48], "lengths_angstrom": {"C4–H283": [1.1, 1.1, 1.11, 1.25, 1.73, 2.03, 2.12], "C15–Si30": [1.9, 1.9, 1.91, 1.96, 2.02, 2.13, 2.27], "C15–H283": [3.24, 2.84, 2.39, 1.88, 1.36, 1.16, 1.13], "Si30–H283": [2.45, 2.25, 1.99, 1.76, 1.71, 1.76, 1.75]}}, "r²SCAN": {"distance_along_it_angstrom": [0.0, 0.45, 0.94, 1.44, 1.9, 2.19, 2.44], "uncorrected_energy_eV": [0.0, 0.2, 0.93, 2.46, 3.57, 3.45, 3.43], "lengths_angstrom": {"C4–H283": [1.1, 1.1, 1.11, 1.28, 1.74, 2.03, 2.11], "C15–Si30": [1.9, 1.9, 1.91, 1.96, 2.02, 2.13, 2.27], "C15–H283": [3.24, 2.86, 2.39, 1.85, 1.35, 1.16, 1.13], "Si30–H283": [2.45, 2.26, 1.99, 1.74, 1.71, 1.76, 1.74]}}}, "hydrogen's_vibrations_in_r²SCAN": {"moving_atoms_with_all_others_held": ["H283"], "harmonic_modes_per_cm": {"start": [921, 928, 2934], "top": ["1151i", 1056, 1492], "end": [825, 1306, 2373]}, "zero_point_energy_to_add_eV": {"barrier": {"H": -0.139, "D": -0.098}, "reverse_barrier": {"H": -0.121, "D": -0.086}, "reaction_energy": {"H": -0.017, "D": -0.012}}}, "rates": {"about": "Estimates as (kT/h) exp(−barrier/kT), with any zero-point term above, and with no entropy or tunnelling. They are for atoms that already lie as at that end, so the supply of a reactant isn't in them. A barrier under 0.15 eV has none, nor has a path with no top between its ends, or an end that is held or that lies over a dip. The isotope ratio is from the harmonic partition functions of the modes above. An error of 0.1 eV is a factor of 18 at 125 °C, and of 6 at 400 °C.", "forward at 125 °C": {"log10_per_second": {"HSE06": -31.4, "HISS": -34.7, "r²SCAN": -30.5, "RPBE": -28.6}, "spread_in_decades": 6.1, "rate_over_that_with_D_for_every_moving_H": 3.5}, "forward at 400 °C": {"log10_per_second": {"HSE06": -13.1, "HISS": -15.0, "r²SCAN": -12.5, "RPBE": -11.4}, "spread_in_decades": 3.6, "rate_over_that_with_D_for_every_moving_H": 2.2}}, "electrons_in_HSE06": {"gap of 4H-SiC, eV": 3.13, "start": {"iao_charges": {"H283": 0.2, "C4": -0.99, "C15": -1.12, "Si30": 1.08}}, "top": {"iao_charges": {"H283": 0.27, "C4": -1.15, "C15": -1.08, "Si30": 1.11}, "localised orbitals over the valence edge of 4H-SiC": [{"eV": 0.27, "spin": "both", "filling": 1.0, "largest_shares": {"C4": 0.42}}]}, "end": {"iao_charges": {"H283": 0.24, "C4": -1.19, "C15": -1.05, "Si30": 1.12}, "localised orbitals over the valence edge of 4H-SiC": [{"eV": 0.52, "spin": "both", "filling": 1.0, "largest_shares": {"C4": 0.51}}]}}, "ends_in_HSE06": {"start": [{"atom": "H283", "bonds_angstrom": {"C4": 1.095}}, {"atom": "C4", "bonds_angstrom": {"H283": 1.095, "Si18": 1.864, "Si30": 1.865, "Si21": 1.871}, "bond_angles_degrees": [107.2, 108.4, 108.7, 109.7, 111.2, 111.4]}, {"atom": "C15", "bonds_angstrom": {"Si204": 1.86, "Si28": 1.875, "Si29": 1.881, "Si30": 1.896}, "bond_angles_degrees": [103.9, 107.7, 108.4, 109.7, 112.1, 115.1]}, {"atom": "Si30", "bonds_angstrom": {"C1": 1.862, "C4": 1.865, "C45": 1.88, "C15": 1.896}, "bond_angles_degrees": [107.9, 108.3, 108.9, 109.1, 111.0, 111.6]}], "end": [{"atom": "H283", "bonds_angstrom": {"C15": 1.129, "Si30": 1.75}, "bond_angles_degrees": [101.6]}, {"atom": "C4", "bonds_angstrom": {"Si30": 1.762, "Si18": 1.81, "Si21": 1.813}, "bond_angles_degrees": [105.0, 111.5, 112.7]}, {"atom": "C15", "bonds_angstrom": {"H283": 1.129, "Si28": 1.888, "Si204": 1.897, "Si29": 1.93}, "bond_angles_degrees": [79.5, 98.5, 103.1, 112.7, 114.5, 143.4]}, {"atom": "Si30", "bonds_angstrom": {"H283": 1.75, "C4": 1.762, "C1": 1.826, "C45": 1.826}, "bond_angles_degrees": [74.1, 101.8, 114.2, 114.7, 117.0, 129.2]}]}, "near_atoms_in_HSE06_angstrom": {"start": {"H283": [1.65, -0.29, -0.5], "C15": [-1.34, 0.49, 0.49], "Si30": [0.37, 0.96, 1.16], "C4": [1.67, -0.25, 0.59], "Si204": [-1.48, 0.52, -1.37], "O282": [-0.09, 1.22, -1.85], "Si28": [-1.75, -1.22, 1.13], "Si18": [1.26, -1.96, 1.22], "O271": [-0.24, -2.4, -0.84], "C14": [-0.42, -2.47, 0.59], "C1": [0.82, 2.66, 0.56], "Si198": [0.83, 2.47, -1.31], "O262": [-2.12, -0.91, -1.91], "Si29": [-2.57, 1.79, 1.06], "C45": [0.39, 0.98, 3.04], "Si21": [3.38, 0.28, 1.13], "O233": [-2.63, 1.49, -1.92], "O251": [2.3, 2.09, -1.86], "Si59": [-0.03, -0.74, 3.67], "C10": [-3.45, -1.68, 0.49], "C33": [1.27, -1.97, 3.07], "Si16": [2.52, 3.21, 1.17], "O273": [3.45, -1.24, -2.17], "C12": [-4.3, 1.28, 0.57], "Si52": [2.11, 1.49, 3.66], "C36": [3.4, 0.27, 3.02]}, "top, those over 0.1 Å from the start": {"H283": [0.0, 0.0, 0.0], "C15": [-1.22, 0.41, 0.42], "Si30": [0.5, 1.01, 1.29]}, "end, those over 0.1 Å from the start": {"H283": [-0.31, 0.19, 0.06], "C15": [-1.37, 0.41, 0.4], "Si30": [0.63, 1.0, 1.3], "Si204": [-1.58, 0.51, -1.48], "O233": [-2.73, 1.49, -1.97]}}, "other_routes_in_r²SCAN": ["Its top lies 0.04 eV over the given one's.", "Its top lies 0.05 eV over the given one's."], "run_times": ["r²SCAN relaxation in our DFT code (282 atoms): 48 s on 16 vCPUs (AMD EPYC).", "r²SCAN single point with a search for lower states in our DFT code, 4 runs (282 atoms): 95 to 160 s each on 16 vCPUs (AMD EPYC, Intel Xeon).", "sketches of the reaction's routes from a model of springs: 2 s on 2 vCPUs (AMD EPYC).", "searches for saddles and their ends with a learned potential, and not DFT (282 atoms): 24 s on one shared H100.", "r²SCAN single point in our DFT code, 4 runs (282 atoms): 32 to 51 s each on 16 vCPUs (AMD EPYC, Intel Xeon).", "r²SCAN relaxation of a reaction's end in our DFT code, 8 runs (282 atoms): 43 to 120 s each on 16 vCPUs (AMD EPYC, Intel Xeon).", "r²SCAN elastic band in our DFT code, 3 runs (282 atoms): 397 to 1,072 s each on 16 vCPUs (AMD EPYC, Intel Xeon).", "HSE06 relaxation in our DFT code (282 atoms): 221 s on 16 vCPUs (AMD EPYC).", "HSE06 single point with a search for lower states in our DFT code (282 atoms): 29 s on one H200.", "HSE06 relaxation of a reaction's end in our DFT code, 2 runs (282 atoms): 11 to 14 s each on one H200.", "HSE06 elastic band in our DFT code (282 atoms): 57 s on one H200.", "HSE06 single point with a search for lower states in our DFT code, 3 runs (282 atoms): 426 to 1,214 s each on 32 vCPUs (AMD EPYC, Intel Xeon).", "HISS single point with a search for lower states in our DFT code, 3 runs (282 atoms): 462 to 1,941 s each on 32 vCPUs (AMD EPYC, Intel Xeon).", "HISS single point with a search for lower states in our DFT code (282 atoms): 53 s on one H200.", "RPBE single point with a search for lower states in our DFT code, 4 runs (282 atoms): 62 to 92 s each on 16 vCPUs (AMD EPYC).", "r²SCAN displacements of hydrogen in our DFT code, 3 runs (282 atoms): 117 to 275 s each on 16 vCPUs (AMD EPYC, Intel Xeon)."]}